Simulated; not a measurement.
{"formula": "Ca9In3N2", "space_group": "P-3m1", "property": "orbital make-up of the electronic states", "method": {"name": "r²SCAN, with Löwdin's projections of the states", "program": "our DFT code", "known_error": "In our tests on 61 crystals, our DFT code and VASP agreed within 0.05 eV on a centre and 1 point on a share nine times in ten, but another choice of orbitals often changes a share by 10 to 60% of itself, and typically moves a centre by 0.1 eV, or by 0.3 for an early metal's d and 0.7 for a metal's p."}, "notes": ["Our DFT code projects the states on free atoms' orbitals, made orthogonal by Löwdin's method, and our own script averages over energy, so counts and shares are approximate.", "A shell's centre is the mean energy of the middle 80% of its filled states, over all its element's atoms, and its marks are the means around their 10% and 90% points. Its count includes its share of the bonds, so a formally empty shell has one too.", "What a shell has below the lowest energy that is counted, as in the 2s bands of N, O and F, is left out, so its count can be short.", "Energies are from the valence-band top, and states are counted down to −12 eV, or −17 for In 5s. A shell may have gaps between its marks, so its centre is a mean and needn't be a level. Weight in a distant band can pull a mark far out, and the centre too.", "The shares of the highest filled and the lowest empty state are means over any states that are degenerate with them. Those within 0.3 eV can differ, since a flatter band nearby can outweigh that state.", "The rest of the states lies in shells that aren't named, such as most elements' outer s, or in no orbital, as between the atoms. Most metals' empty p shells aren't projected on, so their neighbours' counts and shares take in part of that weight.", "The empty d shell of Ca is projected on for the shares, and not for the counts.", "The d shell of Ca is wide enough to take in part of the neighbours' states, so its weight in the filled states can be too high.", "These states are calculated without spin–orbit coupling, which would split In 5p.", "The remaining notes are on the crystal's structure and ground state.", "r²SCAN can choose the wrong magnetic order, or give one to a crystal that really has none."], "caution": "The crystal's structure or ground state is in some doubt; see the notes after the results.", "structure": {"cell": {"a": 7.056, "c": 8.683}, "sites": [["Ca", "3e", 0.5, 0, 0], ["Ca", "6i", 0.176, 0.824, 0.3195], ["In", "1a", 0, 0, 0], ["In", "2d", "1/3", "2/3", 0.6607], ["N", "2d", "1/3", "2/3", 0.1665]], "relaxed_in": "r²SCAN", "starting_structure": "a calculated one from the Alexandria database"}, "values": {"filled_shells": {"In 5s": {"electrons_per_atom": 1.6, "centre_eV": -5.07, "lower_mark_eV": -5.8, "upper_mark_eV": -3.0}, "In 5p": {"electrons_per_atom": 3.4, "centre_eV": -0.89, "lower_mark_eV": -2.3, "upper_mark_eV": -0.2}, "N 2p": {"electrons_per_atom": 4.9, "centre_eV": -2.24, "lower_mark_eV": -2.8, "upper_mark_eV": -1.2}}, "shares_within_0.3_eV_of_the_valence_band_top_percent": {"In 5p": 45, "Ca 3d": 43, "N 2p": 2, "In 5s": 1, "the rest": 9}, "shares_within_0.3_eV_of_the_conduction_band_bottom_percent": {"In 5p": 48, "Ca 3d": 45, "N 2p": 1, "In 5s": 1, "the rest": 5}, "shares_of_the_highest_filled_state_percent": {"In 5p": 49, "Ca 3d": 45, "N 2p": 2, "the rest": 4}, "shares_of_the_lowest_empty_state_percent": {"In 5p": 49, "Ca 3d": 40, "In 5s": 2, "N 2p": 1, "the rest": 8}}, "ground_state": {"method": "r²SCAN", "program": "our DFT code", "energy_above_hull_meV_per_atom": 0, "magnetic_order": "antiferromagnetic"}, "notes_on_the_results": {"notes": ["The remaining notes are on the crystal's structure and ground state.", "In its magnetic order, a distortion strains the crystal by up to 2.9% and shifts atoms by up to 0.09 Å, which is averaged out in the structure that is given.", "In r²SCAN, a gap as narrow as this crystal's is often half the real one, or less."]}, "run_times": {"this_property": ["Our DFT code, r²SCAN single point with density of states, 2 runs (28 atoms, 48 k-points, 280-point k-mesh for the density of states, spin-polarised): 5.3 to 8.1 min each on 16 vCPUs (AMD EPYC).", "Of these, the runs added for the analysis of the shells (methods run: r²SCAN) used 2.2 vCPU-hours.", "Of these, the runs added for the analysis of the band edges (methods run: r²SCAN) used 85 vCPU-minutes.", "A calculation may also rest on runs that weren't added for it."]}}